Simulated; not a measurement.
{"material": "amorphous Y₀.₇Zr₀.₃O₁.₆₅ on GaN", "family": "amorphous insulators on GaN and silicon carbide", "design": {"channel": "GaN", "host": "Y", "guest": "Zr", "share": 0.3, "nitrogen": 0}, "what": "one periodic stack of partly crystallised Y₀.₇Zr₀.₃O₁.₆₅ and GaN(0001), with two interfaces", "formula": "Ga120Y28Zr12H18N120O75", "method": "Quenched from the melt with the learned potential PET-MAD, and partly relaxed in r²SCAN with the channel's inner planes held. The barriers use this stack's line-up, HSE06 edges for the channel, and dielectric-dependent PBE0 edges for the vibrating glass. The channel is two mirrored halves, whose backs are capped with hydrogen and face each other across a gap.", "check_against_measurements": {"summary": "Barriers for holes were compared with 18 photoemission values from three groups, mostly of simple oxides on GaN. A change of insulator within one group's values was 0.63 eV off, against 1.03 eV for predicting no change, but among the metal oxides alone it was hardly better than predicting no change. Barriers for electrons failed the same check (1.6 eV off, no better than no change), and oxynitrides, the interface's own dipole and the other properties are unchecked.", "properties": {"barrier for holes": {"bar": "missed, with an error in a change of 0.63 eV, where 0.5 was allowed and predicting no change gives 1.03", "least_change_taken_as_resolved": "0.65 eV"}}, "failed": {"barrier for electrons": "an error in a change of 1.63 eV, against a bar of 0.50 and 1.60 for predicting no change"}}, "known_limit": "Against 12 measured cases on GaN and SiC, ten of this method's conduction edges were within about 0.8 eV, as often high as low. MgO's was about 3 eV too low, and that of an oxide of Al and Ti 1.5 eV too high. So a change in the barrier for electrons between insulators was no better than predicting none.", "caveats": ["By our own rule, a cell is partly crystallised if its cations' strongest Bragg peak is over half a perfect crystal's. Glassy ones have 0.15 to 0.4 of it, and some lie between.", "The hybrid's gaps of these glasses can miss those of real films by about 2 eV either way. Silica's is 9.9 eV against a measured 8.9 (Afanas'ev and Stesmans, 2000), and MgO's barriers on GaN are 2.3 eV for holes and 0.1 for electrons, against a measured 1.2 and 2.8 (Supardan and colleagues, 2019)."], "quench_ps": 13.8, "partly_crystallised": true, "strongest_bragg_peak_of_the_cations": 0.563, "barriers_ev": {"electrons": 1.351, "holes": 1.528}, "r2scan_gap_at_one_k_point_ev": 2.391, "largest_force_left_ev_angstrom": 0.406, "structure_from_learned_potential": {"lattice_angstrom": [[9.567, 5.524, 0.0], [-9.567, 5.524, 0.0], [0.0, 0.0, 45.378]], "sites_fractional": [["Ga", 0.0025, 0.5014, 0.6165], ["Ga", 0.1656, 0.8323, 0.6169], ["Ga", 0.9949, 0.9933, 0.6197], ["Ga", 0.1694, 0.3315, 0.6183], ["Ga", 0.3326, 0.668, 0.618], ["Ga", 0.3316, 0.1594, 0.6201], ["Ga", 0.4996, 0.4992, 0.6195], ["Ga", 0.665, 0.8291, 0.6175], ["Ga", 0.5041, 0.9982, 0.6191], ["Ga", 0.6685, 0.3314, 0.6182], ["Ga", 0.8316, 0.6644, 0.6174], ["Ga", 0.8343, 0.1628, 0.6174], ["N", 0.1671, 0.6665, 0.6032], ["N", 0.3368, 0.9981, 0.6046], ["N", 0.1667, 0.1624, 0.6051], ["N", 0.3347, 0.5002, 0.6044], ["N", 0.5, 0.8318, 0.6039], ["N", 0.4992, 0.3305, 0.6061], ["N", 0.6644, 0.6627, 0.6041], ["N", 0.8309, 0.9964, 0.6038], ["N", 0.6678, 0.1656, 0.6042], ["N", 0.8323, 0.4975, 0.6037], ["N", 0.998, 0.8304, 0.6036], ["N", 0.0017, 0.3316, 0.6047], ["Ga", 0.1671, 0.6669, 0.5606], ["Ga", 0.3342, 0.0002, 0.5614], ["Ga", 0.1667, 0.1657, 0.5618], ["Ga", 0.3338, 0.5002, 0.5614], ["Ga", 0.5, 0.8333, 0.5611], ["Ga", 0.4995, 0.3329, 0.5619], ["Ga", 0.6661, 0.666, 0.561], ["Ga", 0.8334, 0.9994, 0.561], ["Ga", 0.6665, 0.1663, 0.5611], ["Ga", 0.8329, 0.4997, 0.5608], ["Ga", 0.9997, 0.8333, 0.561], ["Ga", 0.0005, 0.3329, 0.5611], ["N", 0.0, 0.5, 0.547], ["N", 0.1667, 0.8333, 0.547], ["N", 0.0, 0.0, 0.547], ["N", 0.1667, 0.3333, 0.547], ["N", 0.3333, 0.6667, 0.547], ["N", 0.3333, 0.1667, 0.547], ["N", 0.5, 0.5, 0.547], ["N", 0.6667, 0.8333, 0.547], ["N", 0.5, 0.0, 0.547], ["N", 0.6667, 0.3333, 0.547], ["N", 0.8333, 0.6667, 0.547], ["N", 0.8333, 0.1667, 0.547], ["Ga", 0.0, 0.5, 0.5038], ["Ga", 0.1667, 0.8333, 0.5038], ["Ga", 0.0, 0.0, 0.5038], ["Ga", 0.1667, 0.3333, 0.5038], ["Ga", 0.3333, 0.6667, 0.5038], ["Ga", 0.3333, 0.1667, 0.5038], ["Ga", 0.5, 0.5, 0.5038], ["Ga", 0.6667, 0.8333, 0.5038], ["Ga", 0.5, 0.0, 0.5038], ["Ga", 0.6667, 0.3333, 0.5038], ["Ga", 0.8333, 0.6667, 0.5038], ["Ga", 0.8333, 0.1667, 0.5038], ["N", 0.1667, 0.6667, 0.4897], ["N", 0.3333, 1.0, 0.4897], ["N", 0.1667, 0.1667, 0.4897], ["N", 0.3333, 0.5, 0.4897], ["N", 0.5, 0.8333, 0.4897], ["N", 0.5, 0.3333, 0.4897], ["N", 0.6667, 0.6667, 0.4897], ["N", 0.8333, 1.0, 0.4897], ["N", 0.6667, 0.1667, 0.4897], ["N", 0.8333, 0.5, 0.4897], ["N", 0.0, 0.8333, 0.4897], ["N", 1.0, 0.3333, 0.4897], ["Ga", 0.1667, 0.6667, 0.4466], ["Ga", 0.3333, 1.0, 0.4466], ["Ga", 0.1667, 0.1667, 0.4466], ["Ga", 0.3333, 0.5, 0.4466], ["Ga", 0.5, 0.8333, 0.4466], ["Ga", 0.5, 0.3333, 0.4466], ["Ga", 0.6667, 0.6667, 0.4466], ["Ga", 0.8333, 1.0, 0.4466], ["Ga", 0.6667, 0.1667, 0.4466], ["Ga", 0.8333, 0.5, 0.4466], ["Ga", 0.0, 0.8333, 0.4466], ["Ga", 1.0, 0.3333, 0.4466], ["N", 0.0, 0.5, 0.4325], ["N", 0.1667, 0.8333, 0.4325], ["N", 0.0, 0.0, 0.4325], ["N", 0.1667, 0.3333, 0.4325], ["N", 0.3333, 0.6667, 0.4325], ["N", 0.3333, 0.1667, 0.4325], ["N", 0.5, 0.5, 0.4325], ["N", 0.6667, 0.8333, 0.4325], ["N", 0.5, 0.0, 0.4325], ["N", 0.6667, 0.3333, 0.4325], ["N", 0.8333, 0.6667, 0.4325], ["N", 0.8333, 0.1667, 0.4325], ["Ga", 0.0, 0.5, 0.3894], ["Ga", 0.1667, 0.8333, 0.3894], ["Ga", 0.0, 0.0, 0.3894], ["Ga", 0.1667, 0.3333, 0.3894], ["Ga", 0.3333, 0.6667, 0.3894], ["Ga", 0.3333, 0.1667, 0.3894], ["Ga", 0.5, 0.5, 0.3894], ["Ga", 0.6667, 0.8333, 0.3894], ["Ga", 0.5, 0.0, 0.3894], ["Ga", 0.6667, 0.3333, 0.3894], ["Ga", 0.8333, 0.6667, 0.3894], ["Ga", 0.8333, 0.1667, 0.3894], ["N", 0.1667, 0.6667, 0.3753], ["N", 0.3333, 1.0, 0.3753], ["N", 0.1667, 0.1667, 0.3753], ["N", 0.3333, 0.5, 0.3753], ["N", 0.5, 0.8333, 0.3753], ["N", 0.5, 0.3333, 0.3753], ["N", 0.6667, 0.6667, 0.3753], ["N", 0.8333, 1.0, 0.3753], ["N", 0.6667, 0.1667, 0.3753], ["N", 0.8333, 0.5, 0.3753], ["N", 0.0, 0.8333, 0.3753], ["N", 1.0, 0.3333, 0.3753], ["H", 0.3333, 1.0, 0.3528], ["H", 0.1667, 0.1667, 0.3528], ["H", 0.3333, 0.5, 0.3528], ["H", 0.5, 0.8333, 0.3528], ["H", 0.6667, 0.6667, 0.3528], ["H", 0.6667, 0.1667, 0.3528], ["H", 0.8333, 0.5, 0.3528], ["H", 0.0, 0.8333, 0.3528], ["H", 1.0, 0.3333, 0.3528], ["Ga", 0.0047, 0.5061, 0.9997], ["Ga", 0.1699, 0.8384, 0.9999], ["Ga", 0.9972, 0.0017, 0.9996], ["Ga", 0.1678, 0.3354, 0.9995], ["Ga", 0.337, 0.6772, 0.9986], ["Ga", 0.3347, 0.1673, 0.001], ["Ga", 0.5063, 0.5039, 0.9991], ["Ga", 0.6677, 0.8328, 0.0003], ["Ga", 0.513, 0.0063, 0.0], ["Ga", 0.674, 0.3372, 0.0011], ["Ga", 0.8404, 0.6702, 0.9998], ["Ga", 0.8378, 0.173, 0.0007], ["N", 0.1693, 0.6712, 0.014], ["N", 0.3403, 0.0027, 0.0135], ["N", 0.1675, 0.1688, 0.014], ["N", 0.337, 0.5052, 0.012], ["N", 0.5035, 0.8356, 0.0146], ["N", 0.5033, 0.3357, 0.0134], ["N", 0.6718, 0.6674, 0.014], ["N", 0.8329, 0.0031, 0.0142], ["N", 0.6727, 0.1725, 0.0155], ["N", 0.8388, 0.5046, 0.0146], ["N", 0.0037, 0.839, 0.014], ["N", 0.0054, 0.3399, 0.014], ["Ga", 0.1672, 0.6671, 0.0569], ["Ga", 0.3345, 0.0, 0.0569], ["Ga", 0.1664, 0.1668, 0.057], ["Ga", 0.334, 0.5011, 0.0562], ["Ga", 0.5003, 0.8334, 0.0572], ["Ga", 0.5006, 0.3339, 0.0569], ["Ga", 0.6675, 0.6667, 0.057], ["Ga", 0.8332, 0.0003, 0.0571], ["Ga", 0.6673, 0.1671, 0.0577], ["Ga", 0.8344, 0.5009, 0.0573], ["Ga", 0.0005, 0.8342, 0.057], ["Ga", 0.0009, 0.3344, 0.0571], ["N", 0.0, 0.5, 0.0713], ["N", 0.1667, 0.8333, 0.0713], ["N", 0.0, 0.0, 0.0713], ["N", 0.1667, 0.3333, 0.0713], ["N", 0.3333, 0.6667, 0.0713], ["N", 0.3333, 0.1667, 0.0713], ["N", 0.5, 0.5, 0.0713], ["N", 0.6667, 0.8333, 0.0713], ["N", 0.5, 0.0, 0.0713], ["N", 0.6667, 0.3333, 0.0713], ["N", 0.8333, 0.6667, 0.0713], ["N", 0.8333, 0.1667, 0.0713], ["Ga", 0.0, 0.5, 0.1145], ["Ga", 0.1667, 0.8333, 0.1145], ["Ga", 0.0, 0.0, 0.1145], ["Ga", 0.1667, 0.3333, 0.1145], ["Ga", 0.3333, 0.6667, 0.1145], ["Ga", 0.3333, 0.1667, 0.1145], ["Ga", 0.5, 0.5, 0.1145], ["Ga", 0.6667, 0.8333, 0.1145], ["Ga", 0.5, 0.0, 0.1145], ["Ga", 0.6667, 0.3333, 0.1145], ["Ga", 0.8333, 0.6667, 0.1145], ["Ga", 0.8333, 0.1667, 0.1145], ["N", 0.1667, 0.6667, 0.1286], ["N", 0.3333, 1.0, 0.1286], ["N", 0.1667, 0.1667, 0.1286], ["N", 0.3333, 0.5, 0.1286], ["N", 0.5, 0.8333, 0.1286], ["N", 0.5, 0.3333, 0.1286], ["N", 0.6667, 0.6667, 0.1286], ["N", 0.8333, 1.0, 0.1286], ["N", 0.6667, 0.1667, 0.1286], ["N", 0.8333, 0.5, 0.1286], ["N", 0.0, 0.8333, 0.1286], ["N", 1.0, 0.3333, 0.1286], ["Ga", 0.1667, 0.6667, 0.1717], ["Ga", 0.3333, 1.0, 0.1717], ["Ga", 0.1667, 0.1667, 0.1717], ["Ga", 0.3333, 0.5, 0.1717], ["Ga", 0.5, 0.8333, 0.1717], ["Ga", 0.5, 0.3333, 0.1717], ["Ga", 0.6667, 0.6667, 0.1717], ["Ga", 0.8333, 1.0, 0.1717], ["Ga", 0.6667, 0.1667, 0.1717], ["Ga", 0.8333, 0.5, 0.1717], ["Ga", 0.0, 0.8333, 0.1717], ["Ga", 1.0, 0.3333, 0.1717], ["N", 0.0, 0.5, 0.1858], ["N", 0.1667, 0.8333, 0.1858], ["N", 0.0, 0.0, 0.1858], ["N", 0.1667, 0.3333, 0.1858], ["N", 0.3333, 0.6667, 0.1858], ["N", 0.3333, 0.1667, 0.1858], ["N", 0.5, 0.5, 0.1858], ["N", 0.6667, 0.8333, 0.1858], ["N", 0.5, 0.0, 0.1858], ["N", 0.6667, 0.3333, 0.1858], ["N", 0.8333, 0.6667, 0.1858], ["N", 0.8333, 0.1667, 0.1858], ["Ga", 0.0, 0.5, 0.2289], ["Ga", 0.1667, 0.8333, 0.2289], ["Ga", 0.0, 0.0, 0.2289], ["Ga", 0.1667, 0.3333, 0.2289], ["Ga", 0.3333, 0.6667, 0.2289], ["Ga", 0.3333, 0.1667, 0.2289], ["Ga", 0.5, 0.5, 0.2289], ["Ga", 0.6667, 0.8333, 0.2289], ["Ga", 0.5, 0.0, 0.2289], ["Ga", 0.6667, 0.3333, 0.2289], ["Ga", 0.8333, 0.6667, 0.2289], ["Ga", 0.8333, 0.1667, 0.2289], ["N", 0.1667, 0.6667, 0.243], ["N", 0.3333, 1.0, 0.243], ["N", 0.1667, 0.1667, 0.243], ["N", 0.3333, 0.5, 0.243], ["N", 0.5, 0.8333, 0.243], ["N", 0.5, 0.3333, 0.243], ["N", 0.6667, 0.6667, 0.243], ["N", 0.8333, 1.0, 0.243], ["N", 0.6667, 0.1667, 0.243], ["N", 0.8333, 0.5, 0.243], ["N", 0.0, 0.8333, 0.243], ["N", 1.0, 0.3333, 0.243], ["H", 0.3333, 1.0, 0.2655], ["H", 0.1667, 0.1667, 0.2655], ["H", 0.3333, 0.5, 0.2655], ["H", 0.5, 0.8333, 0.2655], ["H", 0.6667, 0.6667, 0.2655], ["H", 0.6667, 0.1667, 0.2655], ["H", 0.8333, 0.5, 0.2655], ["H", 0.0, 0.8333, 0.2655], ["H", 1.0, 0.3333, 0.2655], ["O", 0.9831, 0.1081, 0.8415], ["Y", 0.3723, 0.9025, 0.9324], ["Zr", 0.8453, 0.3441, 0.9339], ["O", 0.4646, 0.1393, 0.7214], ["Y", 0.5147, 0.3157, 0.9318], ["O", 0.9989, 0.5145, 0.9579], ["O", 0.5149, 0.5072, 0.9575], ["Y", 0.1315, 0.6979, 0.8602], ["O", 0.3215, 0.6656, 0.6586], ["O", 0.8856, 0.7369, 0.7121], ["O", 0.9921, 0.0189, 0.9592], ["O", 0.9013, 0.5011, 0.7087], ["Y", 0.2914, 0.5992, 0.8113], ["O", 0.5918, 0.1745, 0.79], ["Zr", 0.7825, 0.5054, 0.8759], ["O", 0.783, 0.1945, 0.7157], ["O", 0.9392, 0.4391, 0.7603], ["Y", 0.9304, 0.9012, 0.8695], ["O", 0.8351, 0.1954, 0.9013], ["O", 0.9925, 0.5072, 0.6574], ["O", 0.1906, 0.4616, 0.7192], ["O", 0.6738, 0.8217, 0.9601], ["Y", 0.5014, 0.3189, 0.6876], ["Zr", 0.4657, 0.9811, 0.8114], ["O", 0.6277, 0.4796, 0.8449], ["O", 0.3529, 0.799, 0.8371], ["Zr", 0.3186, 0.5212, 0.6827], ["Y", 0.947, 0.9318, 0.7398], ["O", 0.6788, 0.3243, 0.6604], ["O", 0.3238, 0.9722, 0.7788], ["O", 0.8962, 0.7102, 0.899], ["Y", 0.954, 0.288, 0.8601], ["O", 0.1132, 0.4922, 0.8441], ["O", 0.6445, 0.0169, 0.8404], ["O", 0.4229, 0.1081, 0.9055], ["O", 0.3566, 0.6558, 0.7649], ["Zr", 0.3017, 0.1187, 0.749], ["O", 0.5287, 0.9269, 0.7163], ["O", 0.7698, 0.8487, 0.8322], ["O", 0.7245, 0.4674, 0.7906], ["O", 0.1586, 0.8275, 0.6575], ["Y", 0.6116, 0.1398, 0.8778], ["O", 0.7877, 0.3397, 0.8505], ["O", 0.3248, 0.2742, 0.8415], ["O", 0.6196, 0.5093, 0.901], ["O", 0.1687, 0.9976, 0.718], ["O", 0.1839, 0.3833, 0.7816], ["Y", 0.0997, 0.8451, 0.7985], ["Y", 0.5626, 0.8064, 0.8663], ["O", 0.1924, 0.3407, 0.6591], ["Y", 0.9784, 0.2601, 0.7524], ["O", 0.7489, 0.8615, 0.8972], ["Y", 0.1659, 0.2128, 0.808], ["Y", 0.378, 0.4603, 0.7506], ["O", 0.3372, 0.6949, 0.9579], ["O", 0.1902, 0.7824, 0.9029], ["O", 0.3236, 0.318, 0.9083], ["Zr", 0.8446, 0.3393, 0.6809], ["Y", 0.1389, 0.1441, 0.6846], ["O", 0.6913, 0.343, 0.9606], ["Y", 0.7045, 0.6479, 0.8093], ["Y", 0.9089, 0.4573, 0.8077], ["O", 0.0164, 0.1395, 0.7215], ["Y", 0.5706, 0.7893, 0.7486], ["O", 0.1697, 0.3309, 0.9577], ["Y", 0.7991, 0.5559, 0.7464], ["Y", 0.3361, 0.9399, 0.6894], ["O", 0.9009, 0.7535, 0.7753], ["Y", 0.6106, 0.1059, 0.7473], ["Zr", 0.0233, 0.6864, 0.9319], ["O", 0.5879, 0.9373, 0.784], ["O", 0.4557, 0.1131, 0.8424], ["Zr", 0.796, 0.0305, 0.8112], ["O", 0.825, 0.1612, 0.659], ["O", 0.1229, 0.6592, 0.7949], ["O", 0.9595, 0.51, 0.9005], ["O", 0.1705, 0.836, 0.959], ["O", 0.4798, 0.618, 0.833], ["O", 0.6395, 0.5012, 0.7131], ["Y", 0.2795, 0.0985, 0.8722], ["O", 0.5511, 0.0138, 0.9605], ["O", 0.3311, 0.2898, 0.7185], ["Zr", 0.6823, 0.983, 0.684], ["O", 0.1201, 0.0428, 0.7767], ["O", 0.3757, 0.2857, 0.7789], ["O", 0.7392, 0.865, 0.7131], ["O", 0.4326, 0.6268, 0.8957], ["O", 0.1301, 0.9111, 0.8454], ["Zr", 0.0006, 0.6836, 0.6837], ["Y", 0.1529, 0.6071, 0.7461], ["O", 0.8459, 0.0262, 0.7688], ["O", 0.1702, 0.7483, 0.7119], ["O", 0.323, 0.1651, 0.9598], ["O", 0.9794, 0.988, 0.659], ["O", 0.3337, 0.1428, 0.6613], ["O", 0.6583, 0.8196, 0.6587], ["O", 0.8641, 0.6763, 0.959], ["O", 0.5966, 0.6212, 0.768], ["O", 0.9182, 0.6307, 0.8407], ["O", 0.4847, 0.6249, 0.7109], ["Y", 0.3429, 0.5241, 0.9368], ["O", 0.8216, 0.6568, 0.6583], ["Zr", 0.6893, 0.68, 0.689], ["Y", 0.7149, 0.6926, 0.9302], ["Y", 0.4457, 0.4661, 0.8697], ["O", 0.6918, 0.3289, 0.9048], ["O", 0.5469, 0.9411, 0.9009], ["O", 0.5225, 0.9906, 0.66], ["Zr", 0.1604, 0.1575, 0.9378], ["Y", 0.5301, 0.3041, 0.8129], ["O", 0.8479, 0.1967, 0.9602], ["Y", 0.7246, 0.0017, 0.9332], ["O", 0.4993, 0.5035, 0.6615], ["O", 0.094, 0.05, 0.8992], ["O", 0.9051, 0.2436, 0.8072]]}, "structure_after_r2scan": {"lattice_angstrom": [[9.567, 5.524, 0.0], [-9.567, 5.524, 0.0], [0.0, 0.0, 45.378]], "sites_fractional": [["Ga", 0.005, 0.5041, 0.6159], ["Ga", 0.1687, 0.8348, 0.6166], ["Ga", 0.9981, 0.9952, 0.6198], ["Ga", 0.1705, 0.3319, 0.6182], ["Ga", 0.3346, 0.666, 0.6188], ["Ga", 0.3352, 0.1614, 0.6202], ["Ga", 0.5028, 0.5015, 0.6199], ["Ga", 0.6681, 0.8307, 0.6187], ["Ga", 0.5075, 0.999, 0.6189], ["Ga", 0.6711, 0.3329, 0.6184], ["Ga", 0.8343, 0.6663, 0.618], ["Ga", 0.8369, 0.1651, 0.6165], ["N", 0.1711, 0.6686, 0.6033], ["N", 0.3402, 0.0, 0.6046], ["N", 0.1696, 0.1635, 0.605], ["N", 0.337, 0.4997, 0.6044], ["N", 0.5023, 0.8312, 0.6045], ["N", 0.5022, 0.3326, 0.6062], ["N", 0.6675, 0.6651, 0.6045], ["N", 0.8332, 0.9973, 0.6039], ["N", 0.6696, 0.1674, 0.6039], ["N", 0.8341, 0.4995, 0.6037], ["N", 0.0, 0.8313, 0.6036], ["N", 0.0043, 0.3345, 0.6042], ["Ga", 0.168, 0.6674, 0.5607], ["Ga", 0.3348, 0.0006, 0.5615], ["Ga", 0.167, 0.1657, 0.5619], ["Ga", 0.3341, 0.5002, 0.5615], ["Ga", 0.5003, 0.833, 0.5615], ["Ga", 0.4999, 0.3333, 0.5621], ["Ga", 0.6665, 0.6664, 0.5614], ["Ga", 0.8334, 0.9991, 0.5612], ["Ga", 0.6665, 0.1666, 0.561], ["Ga", 0.8329, 0.5001, 0.5609], ["Ga", 0.9997, 0.8333, 0.5611], ["Ga", 0.001, 0.3334, 0.561], ["N", 0.0, 0.5, 0.547], ["N", 0.1667, 0.8333, 0.547], ["N", 0.0, 0.0, 0.547], ["N", 0.1667, 0.3333, 0.547], ["N", 0.3333, 0.6667, 0.547], ["N", 0.3333, 0.1667, 0.547], ["N", 0.5, 0.5, 0.547], ["N", 0.6667, 0.8333, 0.547], ["N", 0.5, 0.0, 0.547], ["N", 0.6667, 0.3333, 0.547], ["N", 0.8333, 0.6667, 0.547], ["N", 0.8333, 0.1667, 0.547], ["Ga", 0.0, 0.5, 0.5038], ["Ga", 0.1667, 0.8333, 0.5038], ["Ga", 0.0, 0.0, 0.5038], ["Ga", 0.1667, 0.3333, 0.5038], ["Ga", 0.3333, 0.6667, 0.5038], ["Ga", 0.3333, 0.1667, 0.5038], ["Ga", 0.5, 0.5, 0.5038], ["Ga", 0.6667, 0.8333, 0.5038], ["Ga", 0.5, 0.0, 0.5038], ["Ga", 0.6667, 0.3333, 0.5038], ["Ga", 0.8333, 0.6667, 0.5038], ["Ga", 0.8333, 0.1667, 0.5038], ["N", 0.1667, 0.6667, 0.4897], ["N", 0.3333, 1.0, 0.4897], ["N", 0.1667, 0.1667, 0.4897], ["N", 0.3333, 0.5, 0.4897], ["N", 0.5, 0.8333, 0.4897], ["N", 0.5, 0.3333, 0.4897], ["N", 0.6667, 0.6667, 0.4897], ["N", 0.8333, 1.0, 0.4897], ["N", 0.6667, 0.1667, 0.4897], ["N", 0.8333, 0.5, 0.4897], ["N", 0.0, 0.8333, 0.4897], ["N", 1.0, 0.3333, 0.4897], ["Ga", 0.1667, 0.6667, 0.4466], ["Ga", 0.3333, 1.0, 0.4466], ["Ga", 0.1667, 0.1667, 0.4466], ["Ga", 0.3333, 0.5, 0.4466], ["Ga", 0.5, 0.8333, 0.4466], ["Ga", 0.5, 0.3333, 0.4466], ["Ga", 0.6667, 0.6667, 0.4466], ["Ga", 0.8333, 1.0, 0.4466], ["Ga", 0.6667, 0.1667, 0.4466], ["Ga", 0.8333, 0.5, 0.4466], ["Ga", 0.0, 0.8333, 0.4466], ["Ga", 1.0, 0.3333, 0.4466], ["N", 0.0, 0.5, 0.4325], ["N", 0.1667, 0.8333, 0.4325], ["N", 0.0, 0.0, 0.4325], ["N", 0.1667, 0.3333, 0.4325], ["N", 0.3333, 0.6667, 0.4325], ["N", 0.3333, 0.1667, 0.4325], ["N", 0.5, 0.5, 0.4325], ["N", 0.6667, 0.8333, 0.4325], ["N", 0.5, 0.0, 0.4325], ["N", 0.6667, 0.3333, 0.4325], ["N", 0.8333, 0.6667, 0.4325], ["N", 0.8333, 0.1667, 0.4325], ["Ga", 0.0, 0.5, 0.3894], ["Ga", 0.1667, 0.8333, 0.3894], ["Ga", 0.0, 0.0, 0.3894], ["Ga", 0.1667, 0.3333, 0.3894], ["Ga", 0.3333, 0.6667, 0.3894], ["Ga", 0.3333, 0.1667, 0.3894], ["Ga", 0.5, 0.5, 0.3894], ["Ga", 0.6667, 0.8333, 0.3894], ["Ga", 0.5, 0.0, 0.3894], ["Ga", 0.6667, 0.3333, 0.3894], ["Ga", 0.8333, 0.6667, 0.3894], ["Ga", 0.8333, 0.1667, 0.3894], ["N", 0.1667, 0.6667, 0.3753], ["N", 0.3333, 1.0, 0.3753], ["N", 0.1667, 0.1667, 0.3753], ["N", 0.3333, 0.5, 0.3753], ["N", 0.5, 0.8333, 0.3753], ["N", 0.5, 0.3333, 0.3753], ["N", 0.6667, 0.6667, 0.3753], ["N", 0.8333, 1.0, 0.3753], ["N", 0.6667, 0.1667, 0.3753], ["N", 0.8333, 0.5, 0.3753], ["N", 0.0, 0.8333, 0.3753], ["N", 1.0, 0.3333, 0.3753], ["H", 0.3333, 1.0, 0.3528], ["H", 0.1667, 0.1667, 0.3528], ["H", 0.3333, 0.5, 0.3528], ["H", 0.5, 0.8333, 0.3528], ["H", 0.6667, 0.6667, 0.3528], ["H", 0.6667, 0.1667, 0.3528], ["H", 0.8333, 0.5, 0.3528], ["H", 0.0, 0.8333, 0.3528], ["H", 1.0, 0.3333, 0.3528], ["Ga", 0.999, 0.5028, 0.9994], ["Ga", 0.1632, 0.8348, 0.0001], ["Ga", 0.993, 0.9995, 0.0002], ["Ga", 0.1628, 0.3321, 0.0001], ["Ga", 0.3325, 0.6766, 0.999], ["Ga", 0.3294, 0.1641, 0.0009], ["Ga", 0.5015, 0.5011, 0.9995], ["Ga", 0.6635, 0.8307, 0.0006], ["Ga", 0.5073, 0.0042, 0.0001], ["Ga", 0.6683, 0.335, 0.0011], ["Ga", 0.8346, 0.6681, 0.9997], ["Ga", 0.833, 0.1706, 0.0005], ["N", 0.1635, 0.6681, 0.0141], ["N", 0.3346, 0.9995, 0.0134], ["N", 0.1637, 0.1666, 0.0144], ["N", 0.3327, 0.5036, 0.0121], ["N", 0.4998, 0.8346, 0.0148], ["N", 0.498, 0.3327, 0.0136], ["N", 0.6672, 0.6653, 0.0142], ["N", 0.8287, 0.0016, 0.0143], ["N", 0.6684, 0.1705, 0.0153], ["N", 0.8342, 0.5026, 0.0144], ["N", 0.9982, 0.8359, 0.0142], ["N", 0.0004, 0.3374, 0.0139], ["Ga", 0.1662, 0.6666, 0.057], ["Ga", 0.3338, 0.9996, 0.0569], ["Ga", 0.166, 0.1666, 0.0573], ["Ga", 0.3334, 0.5009, 0.0563], ["Ga", 0.4999, 0.8334, 0.0572], ["Ga", 0.4999, 0.3334, 0.057], ["Ga", 0.6671, 0.6665, 0.0571], ["Ga", 0.8326, 0.0003, 0.0571], ["Ga", 0.6668, 0.1669, 0.0576], ["Ga", 0.8339, 0.5007, 0.0572], ["Ga", 0.9997, 0.8336, 0.0571], ["Ga", 1.0, 0.3341, 0.0571], ["N", 0.0, 0.5, 0.0713], ["N", 0.1667, 0.8333, 0.0713], ["N", 0.0, 0.0, 0.0713], ["N", 0.1667, 0.3333, 0.0713], ["N", 0.3333, 0.6667, 0.0713], ["N", 0.3333, 0.1667, 0.0713], ["N", 0.5, 0.5, 0.0713], ["N", 0.6667, 0.8333, 0.0713], ["N", 0.5, 0.0, 0.0713], ["N", 0.6667, 0.3333, 0.0713], ["N", 0.8333, 0.6667, 0.0713], ["N", 0.8333, 0.1667, 0.0713], ["Ga", 0.0, 0.5, 0.1145], ["Ga", 0.1667, 0.8333, 0.1145], ["Ga", 0.0, 0.0, 0.1145], ["Ga", 0.1667, 0.3333, 0.1145], ["Ga", 0.3333, 0.6667, 0.1145], ["Ga", 0.3333, 0.1667, 0.1145], ["Ga", 0.5, 0.5, 0.1145], ["Ga", 0.6667, 0.8333, 0.1145], ["Ga", 0.5, 0.0, 0.1145], ["Ga", 0.6667, 0.3333, 0.1145], ["Ga", 0.8333, 0.6667, 0.1145], ["Ga", 0.8333, 0.1667, 0.1145], ["N", 0.1667, 0.6667, 0.1286], ["N", 0.3333, 1.0, 0.1286], ["N", 0.1667, 0.1667, 0.1286], ["N", 0.3333, 0.5, 0.1286], ["N", 0.5, 0.8333, 0.1286], ["N", 0.5, 0.3333, 0.1286], ["N", 0.6667, 0.6667, 0.1286], ["N", 0.8333, 1.0, 0.1286], ["N", 0.6667, 0.1667, 0.1286], ["N", 0.8333, 0.5, 0.1286], ["N", 0.0, 0.8333, 0.1286], ["N", 1.0, 0.3333, 0.1286], ["Ga", 0.1667, 0.6667, 0.1717], ["Ga", 0.3333, 1.0, 0.1717], ["Ga", 0.1667, 0.1667, 0.1717], ["Ga", 0.3333, 0.5, 0.1717], ["Ga", 0.5, 0.8333, 0.1717], ["Ga", 0.5, 0.3333, 0.1717], ["Ga", 0.6667, 0.6667, 0.1717], ["Ga", 0.8333, 1.0, 0.1717], ["Ga", 0.6667, 0.1667, 0.1717], ["Ga", 0.8333, 0.5, 0.1717], ["Ga", 0.0, 0.8333, 0.1717], ["Ga", 1.0, 0.3333, 0.1717], ["N", 0.0, 0.5, 0.1858], ["N", 0.1667, 0.8333, 0.1858], ["N", 0.0, 0.0, 0.1858], ["N", 0.1667, 0.3333, 0.1858], ["N", 0.3333, 0.6667, 0.1858], ["N", 0.3333, 0.1667, 0.1858], ["N", 0.5, 0.5, 0.1858], ["N", 0.6667, 0.8333, 0.1858], ["N", 0.5, 0.0, 0.1858], ["N", 0.6667, 0.3333, 0.1858], ["N", 0.8333, 0.6667, 0.1858], ["N", 0.8333, 0.1667, 0.1858], ["Ga", 0.0, 0.5, 0.2289], ["Ga", 0.1667, 0.8333, 0.2289], ["Ga", 0.0, 0.0, 0.2289], ["Ga", 0.1667, 0.3333, 0.2289], ["Ga", 0.3333, 0.6667, 0.2289], ["Ga", 0.3333, 0.1667, 0.2289], ["Ga", 0.5, 0.5, 0.2289], ["Ga", 0.6667, 0.8333, 0.2289], ["Ga", 0.5, 0.0, 0.2289], ["Ga", 0.6667, 0.3333, 0.2289], ["Ga", 0.8333, 0.6667, 0.2289], ["Ga", 0.8333, 0.1667, 0.2289], ["N", 0.1667, 0.6667, 0.243], ["N", 0.3333, 1.0, 0.243], ["N", 0.1667, 0.1667, 0.243], ["N", 0.3333, 0.5, 0.243], ["N", 0.5, 0.8333, 0.243], ["N", 0.5, 0.3333, 0.243], ["N", 0.6667, 0.6667, 0.243], ["N", 0.8333, 1.0, 0.243], ["N", 0.6667, 0.1667, 0.243], ["N", 0.8333, 0.5, 0.243], ["N", 0.0, 0.8333, 0.243], ["N", 1.0, 0.3333, 0.243], ["H", 0.3333, 1.0, 0.2655], ["H", 0.1667, 0.1667, 0.2655], ["H", 0.3333, 0.5, 0.2655], ["H", 0.5, 0.8333, 0.2655], ["H", 0.6667, 0.6667, 0.2655], ["H", 0.6667, 0.1667, 0.2655], ["H", 0.8333, 0.5, 0.2655], ["H", 0.0, 0.8333, 0.2655], ["H", 1.0, 0.3333, 0.2655], ["O", 0.967, 0.1005, 0.8431], ["Y", 0.3535, 0.8993, 0.9324], ["Zr", 0.8247, 0.3339, 0.9334], ["O", 0.4737, 0.1547, 0.7218], ["Y", 0.4982, 0.3075, 0.9314], ["O", 0.9835, 0.5054, 0.9576], ["O", 0.5039, 0.4995, 0.9581], ["Y", 0.0936, 0.6846, 0.862], ["O", 0.327, 0.651, 0.659], ["O", 0.8998, 0.7403, 0.713], ["O", 0.9855, 0.0133, 0.9602], ["O", 0.9395, 0.5084, 0.7117], ["Y", 0.2543, 0.5802, 0.8105], ["O", 0.5048, 0.143, 0.7833], ["Zr", 0.7549, 0.4916, 0.8752], ["O", 0.7944, 0.189, 0.7114], ["O", 0.8282, 0.3325, 0.7614], ["Y", 0.9141, 0.8968, 0.8701], ["O", 0.8096, 0.1829, 0.9009], ["O", 0.9966, 0.5163, 0.6567], ["O", 0.1836, 0.459, 0.7206], ["O", 0.6619, 0.8162, 0.9606], ["Y", 0.5093, 0.3274, 0.6886], ["Zr", 0.4425, 0.9634, 0.8086], ["O", 0.6008, 0.4781, 0.8442], ["O", 0.2721, 0.7836, 0.8271], ["Zr", 0.3236, 0.5062, 0.684], ["Y", 0.9578, 0.9333, 0.7414], ["O", 0.6888, 0.3327, 0.6607], ["O", 0.2883, 0.9063, 0.7741], ["O", 0.8813, 0.6987, 0.898], ["Y", 0.9345, 0.2819, 0.8614], ["O", 0.0743, 0.4865, 0.842], ["O", 0.5987, 0.9834, 0.8396], ["O", 0.3999, 0.0991, 0.9036], ["O", 0.3452, 0.6618, 0.7663], ["Zr", 0.3115, 0.0883, 0.755], ["O", 0.5411, 0.9434, 0.7166], ["O", 0.7436, 0.8358, 0.8344], ["O", 0.6956, 0.4526, 0.7893], ["O", 0.1658, 0.8359, 0.6569], ["Y", 0.5854, 0.1257, 0.8763], ["O", 0.7489, 0.3284, 0.851], ["O", 0.2996, 0.2649, 0.8399], ["O", 0.6005, 0.496, 0.9005], ["O", 0.1868, 0.0113, 0.7197], ["O", 0.1602, 0.3747, 0.7823], ["Y", 0.0815, 0.8117, 0.7997], ["Y", 0.5551, 0.7974, 0.8685], ["O", 0.1874, 0.3357, 0.6588], ["Y", 0.9879, 0.2727, 0.7459], ["O", 0.7374, 0.8583, 0.899], ["Y", 0.1306, 0.1862, 0.8046], ["Y", 0.3663, 0.4558, 0.7511], ["O", 0.3271, 0.6929, 0.9586], ["O", 0.1736, 0.7651, 0.9041], ["O", 0.3051, 0.3148, 0.9089], ["Zr", 0.8554, 0.3442, 0.6796], ["Y", 0.1495, 0.1448, 0.6851], ["O", 0.6763, 0.3375, 0.9605], ["Y", 0.7044, 0.6448, 0.8081], ["Y", 0.8691, 0.4257, 0.8071], ["O", 0.016, 0.131, 0.7209], ["Y", 0.5576, 0.7883, 0.7481], ["O", 0.1597, 0.3231, 0.9587], ["Y", 0.8131, 0.5485, 0.747], ["Y", 0.3513, 0.9601, 0.6887], ["O", 0.882, 0.7476, 0.7759], ["Y", 0.6366, 0.138, 0.7475], ["Zr", 0.0051, 0.6761, 0.9325], ["O", 0.6064, 0.9632, 0.7818], ["O", 0.4301, 0.0971, 0.8394], ["Zr", 0.7805, 0.0216, 0.8125], ["O", 0.8334, 0.1709, 0.6574], ["O", 0.0423, 0.6054, 0.7813], ["O", 0.9375, 0.4955, 0.8996], ["O", 0.1523, 0.8265, 0.9594], ["O", 0.4221, 0.6117, 0.8389], ["O", 0.6554, 0.5075, 0.7144], ["Y", 0.2559, 0.088, 0.8698], ["O", 0.5349, 0.0102, 0.9602], ["O", 0.3373, 0.3318, 0.7105], ["Zr", 0.6914, 0.9922, 0.6849], ["O", 0.1241, 0.0138, 0.7796], ["O", 0.3474, 0.2702, 0.7767], ["O", 0.7438, 0.8661, 0.7161], ["O", 0.445, 0.6253, 0.9006], ["O", 0.0991, 0.8953, 0.8468], ["Zr", 0.0118, 0.6907, 0.6829], ["Y", 0.1653, 0.6295, 0.7417], ["O", 0.9075, 0.0673, 0.777], ["O", 0.1895, 0.7682, 0.7089], ["O", 0.3123, 0.1557, 0.9598], ["O", 0.9893, 0.9909, 0.6591], ["O", 0.3449, 0.1474, 0.6614], ["O", 0.6715, 0.8261, 0.66], ["O", 0.8469, 0.6699, 0.9587], ["O", 0.5648, 0.6181, 0.773], ["O", 0.8915, 0.6176, 0.838], ["O", 0.4875, 0.6286, 0.7124], ["Y", 0.3307, 0.5189, 0.9388], ["O", 0.8296, 0.6621, 0.6591], ["Zr", 0.6992, 0.6871, 0.6905], ["Y", 0.6927, 0.682, 0.9297], ["Y", 0.4203, 0.4574, 0.8701], ["O", 0.6691, 0.3144, 0.9049], ["O", 0.5256, 0.9309, 0.901], ["O", 0.533, 0.996, 0.6596], ["Zr", 0.1489, 0.1502, 0.938], ["Y", 0.4984, 0.2979, 0.8125], ["O", 0.8341, 0.19, 0.9599], ["Y", 0.7039, 0.9933, 0.9335], ["O", 0.5107, 0.5096, 0.6617], ["O", 0.0803, 0.0431, 0.8996], ["O", 0.8525, 0.2226, 0.8172]]}, "definitions": "The barrier for holes is the channel's valence edge less the insulator's, and that for electrons is the insulator's conduction edge less the channel's. By our own rule, the glass's valence edge passes over one filled level for every 20 anions, which in oxides usually puts it 0.2 to 0.7 eV under the highest, and with nitrogen can put it further. Its conduction edge passes over up to as many empty levels that are spread over fewer than ten atoms.", "run_times": ["r²SCAN and HSE06 on the channel's crystal (4 atoms): 11 s on 16 vCPUs (Intel Xeon).", "melt, quench and vibrations of the glass with PET-MAD, 6 runs (98 atoms): 1,967 to 2,085 s each on 4 vCPUs (AMD EPYC).", "r²SCAN relaxation of the glass in the DFT code, 6 runs (98 atoms): 103 to 769 s each on 16 vCPUs (AMD EPYC, Intel Xeon).", "levels of the glass in the DFT code, once with HSE06 and twice with dielectric-dependent PBE0, 6 runs (98 atoms): 238 to 758 s each on 16 vCPUs (AMD EPYC, Intel Xeon).", "melt and quench of the insulator on the channel with PET-MAD, 10 runs (283 atoms): 1,321 to 1,735 s each on 16 vCPUs (AMD EPYC).", "r²SCAN relaxation of the stack in the DFT code, 10 runs (373 atoms): 359 to 1,157 s each on 16 vCPUs (AMD EPYC, Intel Xeon)."]}